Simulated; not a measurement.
{"formula": "Mg14BiSb", "space_group": "P-6m2", "property": "optical response and colour of a metal", "method": {"name": "r²SCAN", "program": "dft", "known_error": "In our tests on 21 metals, its reflectance near 633 nm missed the measured one by 4 percentage points in the median, but by 19 to 28 in copper, TiN and AuAl₂, and in an earlier test by 38 in VN."}, "notes": ["The spectrum is that of independent particles, without local fields or spin–orbit coupling. The free electrons' damping isn't calculated, but taken as 0.1 eV. The transitions between bands are smeared by 0.1 eV, and their lifetimes, which would smooth peaks and dips, are left out.", "A reflectance is a flat surface's at normal incidence, and the colour is that of its mirror reflection in daylight. They and ε are means over polarisations. The film is free-standing and has that mean ε, and the sunlight is AM1.5G. The sphere is far smaller than the wavelength, and a value for a range is a mean over photon energy.", "The lowest plasmon is taken as the first energy at which ε₁ rises through zero with an ε₂ under 2, or under 5 if that zero is sharp. The strongest peak of energy loss can lie far higher. Over 8 eV ε₁ often grazes zero, so the plasmon can be many eV wide, and another zero could have counted. Its energy hasn't been tested against measurement."], "caution": "The crystal's structure or ground state is in some doubt; see the notes after the results.", "structure": {"cell": {"a": 6.379, "c": 10.431}, "sites": [["Mg", "2g", 0, 0, 0.2497], ["Mg", "3j", 0.8335, 0.1665, 0], ["Mg", "3k", 0.8347, 0.1653, 0.5], ["Mg", "6n", 0.5039, 0.4961, 0.2531], ["Bi", "1c", "1/3", "2/3", 0], ["Sb", "1d", "1/3", "2/3", 0.5]], "relaxed_in": "r²SCAN", "starting_structure": "a calculated one from the Alexandria database"}, "values": {"unscreened_plasma_energy_of_free_electrons_eV": 4.82, "least_unscreened_plasma_energy_over_polarisations_eV": 4.21, "polarisation_of_plasmon_and_onset": "along c", "lowest_plasmon_eV": 11.65, "interband_onset_eV": null, "reflectance_percent": {"450 nm": 83, "550 nm": 84, "633 nm": 81, "650 nm": 80}, "permittivity_at_633_nm": {"ε1": -30, "ε2": 27}, "interband_ε2": {"0.5 eV": 91, "0.75 eV": 108, "1 eV": 80, "1.25 eV": 57, "1.5 eV": 42, "2 eV": 26, "3 eV": 6.5, "5 eV": 1.4}, "plasmonic_quality_−ε1/ε2_at_633_nm": 1.1, "colour_CIELAB": {"L*": 93, "a*": -2, "b*": 0, "C*": 2}, "sunlight_absorbed_by_an_opaque_piece_percent": 20, "daylight_through_a_10_nm_film_percent": 15, "width_of_hyperbolic_range_eV": 0.0, "absorption_of_a_small_sphere_in_water_um2_per_um3": {"400 to 700 nm": 7.2, "700 to 1350 nm": 2.1}, "mean_interband_ε2_from_800_to_2500_nm": 76}, "ground_state": {"method": "r²SCAN", "program": "dft", "energy_above_hull_meV_per_atom": 80, "magnetic_order": "none"}, "notes_on_the_results": {"notes": ["The free electrons' plasma energy is 4.82 eV (4.2 across c and 5.9 along c). The plasmon is given for light polarised along c, where the crystal conducts best. With the transitions between bands, the lowest plasmon lies at 11.65 eV, where that polarisation's ε₁ rises through zero and ε₂, with the free electrons' part, is 0.14.", "For light polarised along c, the ε₂ of the transitions between bands is already over 1 at 0.3 eV, the lowest energy that is looked at, so no onset is given. A clear window, in which it stays under 1 just above the plasmon, is looked for only where the plasmon lies under 5 eV.", "At 633 nm, depending on the polarisation, it reflects 79% across c and 83% along c, a contrast of 4 points.", "The absorption of a small sphere of it in water has no strong, clear peak between 0.5 and 5 eV, but rises to 182 μm² per μm³ by 5 eV. The sphere's plasmon needs ε₁ near −3.5 and a small ε₂.", "From 0.53 eV to 0.83 eV, ε₁ is negative for one polarisation and positive for another. But to count as hyperbolic it has to be larger in size than ε₂ in both, and no such range is 0.05 eV wide. Within that stretch it comes nearest at 0.68 eV, where ε is 22 + 96i across c and −48 + 126i along c.", "The remaining notes are on the crystal's structure and ground state.", "Learned potentials relaxed some other structures of this formula and put them higher, and DFT didn't calculate them, so one may still be lower."]}, "run_times": {"this_property": ["r²SCAN single point with independent-particle optics (16 atoms, 245 k-points, 193 bands, k·p interpolation between the k-points): 2.7 min on 4 vCPUs (AMD EPYC)."]}}